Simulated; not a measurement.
{"formula": "C6H14CuN4O12", "space_group": "P-1", "property": "band gap and magnetic moments under pressure", "method": {"name": "r²SCAN+rVV10, from cells of slightly less and more volume with the shape and atoms relaxed, at 0 K", "program": "dft", "known_error": "In our tests of r²SCAN on nine mostly stiff crystals without moments, the gap's dE/d ln V was on average 1.0 eV from the measured one and its dE/dP 7 meV per GPa, though a soft crystal's error per GPa can be many times that, and those tests say nothing of a magnet's slopes."}, "notes": ["Its molecules, chains or layers are only weakly bound to one another, so the modulus, and any slope per GPa, is rough.", "The remaining notes are on the crystal's structure and ground state.", "r²SCAN binds monovalent Cu in oxides too weakly against divalent Cu and the metal, by about 0.1 eV for each Cu atom in our test against measurement. So it makes Cu₂O unstable against CuO and Cu, though the real one is stable.", "Without a U, the gap in r²SCAN+rVV10 of a compound with moments on an open d shell can be several times too narrow.", "r²SCAN+rVV10 can choose the wrong magnetic order, or give one to a crystal that really has none."], "caution": "Some of these results are doubtful; see the notes after them.", "values": {"gap_slope_with_pressure_meV_per_GPa": 18.5, "gap_slope_with_log_volume_eV": -0.3, "least_direct_gap_slope_with_log_volume_eV": -0.34, "log_moment_slope_with_log_volume": null, "hydrostatic_bulk_modulus_GPa": 16.4}, "structure": {"cell": {"a": 5.203, "b": 6.568, "c": 10.096, "alpha": 74.99, "beta": 84.83, "gamma": 72.31}, "sites": [["Cu", "1a", 0, 0, 0], ["C", "2i", 0.0505, 0.6822, 0.254], ["C", "2i", 0.238, 0.167, 0.7306], ["C", "2i", 0.3805, 0.8541, 0.4329], ["O", "2i", 0.1148, 0.1904, 0.0879], ["O", "2i", 0.149, 0.5241, 0.3498], ["O", "2i", 0.1671, 0.735, 0.1397], ["O", "2i", 0.2132, 0.9981, 0.3533], ["O", "2i", 0.3027, 0.4455, 0.8886], ["O", "2i", 0.3373, 0.004, 0.8216], ["N", "2i", 0.3272, 0.7682, 0.5633], ["N", "2i", 0.3544, 0.237, 0.6089], ["H", "2i", 0.1377, 0.8283, 0.5999], ["H", "2i", 0.2123, 0.2823, 0.0194], ["H", "2i", 0.223, 0.115, 0.1709], ["H", "2i", 0.2097, 0.5982, 0.8888], ["H", "2i", 0.2335, 0.3682, 0.5418], ["H", "2i", 0.4775, 0.66, 0.6258], ["H", "2i", 0.4978, 0.4197, 0.878]], "relaxed_in": "r²SCAN+rVV10", "starting_structure": "a measured one from the Crystallography Open Database"}, "ground_state": {"method": "r²SCAN+rVV10", "program": "dft", "energy_above_hull_meV_per_atom": 70, "band_gap_eV": 1.68, "magnetic_order": "ferromagnetic", "kind_of_order_is_decided_in_this_method": false}, "notes_on_the_results": {"notes": ["With 2% less and more volume (steps of 0.02 in ln V), and the shape and atoms relaxed, in the same magnetic order, the pressure changes by +0.36 and −0.30 GPa, which is a bulk modulus of 16.4 GPa. Each 1% of volume changes a by 0.30%, b by 0.74% and c by 0.29%, and the angles too.", "The r²SCAN+rVV10 gap changes by +5 meV when squeezed and by −7 meV when stretched, so dE/d ln V is −0.30 eV and dE/dP is 18.5 meV per GPa.", "The least direct gap changes by +6 meV when squeezed and by −7 meV when stretched, so its dE/d ln V is −0.34 eV and its dE/dP is 20.5 meV per GPa.", "The moments are too weak for a slope, at 0.030 μB per atom. From the squeezed cell to the stretched one, the integral of the spin density's size is 0.030, 0.030 and 0.030 μB per atom.", "A slope of under 1 eV in the volume is within the method's error, so even its sign is unsure.", "The remaining notes are on the crystal's structure and ground state.", "Its volume ends 5% smaller than in the measured structure from which it began. The calculation leaves out thermal and zero-point expansion.", "The magnetic order is undecided, since the lowest states are too close to rank with confidence."]}, "run_times": {"this_property": ["r²SCAN+rVV10 relaxation in a fixed cell, 11 runs (37 atoms, 140 k-points, spin-polarised): from 37 s (6 steps) to 3.2 min (7 steps) on 16 vCPUs, summing to 19 min.", "r²SCAN+rVV10 single point with band energies, 3 runs (37 atoms, 140 k-points, spin-polarised): from 44 s (bands at 73 k-points) to 58 s (bands at 74 k-points) on 16 vCPUs (Intel Xeon), summing to 2.6 min.", "Together these used 5.7 vCPU-hours."]}}